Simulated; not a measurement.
{"formula": "HgCdS2", "space_group": "R-3m", "property": "orbital make-up of the electronic states", "method": {"name": "r²SCAN+rVV10, with Löwdin's projections of the states", "program": "our DFT code", "known_error": "In our tests on 61 crystals, our DFT code and VASP agreed within 0.05 eV on a centre and 1 point on a share nine times in ten, but another choice of orbitals often changes a share by 10 to 60% of itself, and typically moves a centre by 0.1 eV, or by 0.3 for an early metal's d and 0.7 for a metal's p."}, "notes": ["Our DFT code projects the states on free atoms' orbitals, made orthogonal by Löwdin's method, and our own script averages over energy, so counts and shares are approximate.", "A shell's centre is the mean energy of the middle 80% of its filled states, over all its element's atoms, and its marks are the means around their 10% and 90% points. Its count includes its share of the bonds, so a formally empty shell has one too.", "In our tests against measurement (in arXiv:1505.05245 and arXiv:2007.11150), r²SCAN put the d states of Zn and Cd 1.6 to 3.2 eV too high.", "Energies are from the valence-band top, and states are counted down to −17 eV. A shell may have gaps between its marks, so its centre is a mean and needn't be a level. Weight in a distant band can pull a mark far out, and the centre too.", "The shares of the highest filled and the lowest empty state are means over any states that are degenerate with them. Those within 0.3 eV can differ, since a flatter band nearby can outweigh that state.", "These states are calculated without spin–orbit coupling, which would split Hg 5d.", "The remaining notes are on the crystal's structure and ground state.", "Without spin–orbit coupling, a narrow gap in r²SCAN+rVV10 of a compound of Sb, Te, Hg or Tl can be too wide as well as too narrow."], "caution": "Some of these results are doubtful; see the notes after them.", "values": {"filled_shells": {"Hg 5d": {"electrons_per_atom": 9.9, "centre_eV": -7.11, "lower_mark_eV": -7.8, "upper_mark_eV": -6.5}, "Cd 4d": {"electrons_per_atom": 10.0, "centre_eV": -7.74, "lower_mark_eV": -8.1, "upper_mark_eV": -7.2}, "S 3p": {"electrons_per_atom": 5.1, "centre_eV": -2.32, "lower_mark_eV": -5.7, "upper_mark_eV": -0.6}}, "shares_within_0.3_eV_of_the_valence_band_top_percent": {"S 3p": 91, "Cd 4d": 4, "Hg 5d": 3, "the rest": 1}, "shares_within_0.3_eV_of_the_conduction_band_bottom_percent": {"S 3p": 20, "Hg 5d": 7, "the rest": 73}, "shares_of_the_highest_filled_state_percent": {"S 3p": 92, "Cd 4d": 4, "Hg 5d": 3, "the rest": 1}, "shares_of_the_lowest_empty_state_percent": {"S 3p": 13, "Hg 5d": 7, "the rest": 79}}, "structure": {"cell": {"a": 4.06, "c": 21.81}, "sites": [["Hg", "3a", 0, 0, 0], ["Cd", "3b", 0, 0, 0.5], ["S", "6c", 0, 0, 0.1059]], "relaxed_in": "r²SCAN+rVV10", "starting_structure": "a calculated one from the Alexandria database"}, "ground_state": {"method": "r²SCAN+rVV10", "program": "our DFT code", "energy_above_hull_meV_per_atom": 106, "magnetic_order": "none"}, "notes_on_the_results": {"notes": ["The rest of the states lies in shells that aren't named, such as most elements' outer s, or in no orbital, as between the atoms. At the conduction-band bottom it is so large that the named shells are a poor description. Most metals' empty p shells aren't projected on, so their neighbours' counts and shares take in part of that weight.", "The remaining notes are on the crystal's structure and ground state.", "Another structure of this formula, one built by analogy in space group P-4m2, lies 80 meV per atom below the crystal."]}, "run_times": {"this_property": ["Our DFT code, r²SCAN+rVV10 single point with density of states (4 atoms, 7×7×7 k-mesh, 16×16×16 k-mesh for the density of states): 16 s on 16 vCPUs (Intel Xeon)."]}}